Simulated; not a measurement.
{"formula": "ScSi", "space_group": "Cmcm", "property": "surface energy and work function", "of": {"face": "(1 1 0)", "termination": "Sc, with Si at 1.04 Å beneath it as cut"}, "method": {"name": "r²SCAN on a slab", "program": "dft", "known_error": "In our r²SCAN tests, work functions were 0.2 eV too low on average and up to 0.7 (37 faces of 16 crystals), and five elements' mean surface energies within 21% of measurement; compounds' are untested."}, "notes": ["The surface stress is rough: in our test on one face of a metal, it went from 0.8 to 1.9 N/m with the mesh and the thickness.", "The cut breaks 30.7 Sc–Si (2.77 to 2.95 Å) and 20.5 Sc–Sc (3.30 to 3.49 Å) bonds per nm², for the two new faces together.", "The slab is bare and stoichiometric. A learned potential (PET-OMat) chose its cut and starting positions, from which r²SCAN relaxed it. A reconstruction may have been missed, and no other thickness was tried."], "structure": {"cell": {"a": 3.992, "b": 9.892, "c": 3.663}, "sites": [["Sc", "4c", 0, 0.139, 0.25], ["Si", "4c", 0, 0.4193, 0.25]], "relaxed_in": "r²SCAN", "starting_structure": "a calculated one from the Materials Project", "slab": {"atoms": 16, "thickness_A": 14.8, "surface_cell": {"a": 3.66, "b": 5.33, "gamma": 90.0}}}, "values": {"surface_energy_J_per_m2": 1.93, "work_function_eV": 2.31, "tensile_surface_stress_averaged_over_directions_N_per_m": 0.3, "outer_atoms_move_out_from_slab_middle_A": {"Sc": -0.27}}, "ground_state": {"method": "r²SCAN", "program": "dft", "energy_above_hull_meV_per_atom": 0, "magnetic_order": "none"}, "run_times": {"this_property": ["The learned potential PET-OMat, first guess at the structure, which DFT may not use (4 atoms): 9 s on 4 vCPUs (AMD EPYC).", "The learned potential PET-OMat, screening and relaxations of candidate slabs, 3 runs (at most 112 atoms): from 20 s (1 face) to 85 s (13 faces) on 16 vCPUs (AMD EPYC), summing to 2.2 min.", "r²SCAN relaxation in a fixed cell, 3 runs (cell with vacuum): from 30 s (12 atoms, 100 k-points, 4 steps) to 52 s (16 atoms, 70 k-points, 5 steps) on 16 vCPUs (Intel Xeon), summing to 2.0 min.", "r²SCAN single point, 3 runs (cell with vacuum): from 12 s (12 atoms, 210 k-points) to 19 s (16 atoms, 165 k-points) on 16 vCPUs (Intel Xeon), summing to 49 s.", "r²SCAN single point, 3 runs (4 atoms): from 8 s (2,940 k-points) to 14 s (2,970 k-points) on 4 vCPUs (AMD EPYC), summing to 32 s.", "Together these used 82 vCPU-minutes.", "These runs were for 3 cuts of its faces together."]}}